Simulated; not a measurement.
{"material": "amorphous Mg₀.₆Hf₀.₄O₁.₄ on monolayer MoS₂", "family": "amorphous insulators on monolayer channels", "design": {"channel": "MoS2", "host": "Mg", "guest": "Hf", "share": 0.4, "nitrogen": 0}, "what": "one cell of amorphous Mg₀.₆Hf₀.₄O₁.₄", "formula": "Hf19Mg28O66", "method": "Quenched from the melt with the learned potential PET-MAD, which also gave the vibrations, and relaxed with its cell in r²SCAN (our DFT code). The gap with vibrations is from one snapshot, so its difference from the gap at rest is noisy. A gap is at Γ. It passes over one filled level for every 20 anions, and up to as many empty ones that are spread over fewer than ten atoms. The optical permittivity is from r²SCAN in VASP.", "check_against_measurements": {"summary": "This method failed its check, against 20 barriers for holes by photoemission on MoS₂ and WS₂ of one or more layers. A change of insulator was 1.31 eV off (root mean square), where 0.5 was allowed and predicting no change gives 1.28. The values were 1.0 eV off, and the worst, one each of TiO₂ and ZnO, 2.5 eV. Three changes of channel on silica were 0.95 eV off, against 0.57. Six conduction edges by internal photoemission were from 0.4 eV too low to 1.4 eV too high. These figures are from before hydrogen was tethered to the anions in the melt. The channel's gap, which the barrier for electrons subtracts, is unchecked, as are the density, the permittivity and the bonds.", "properties": {}}, "caveats": ["By our own rule, a cell is partly crystallised if its cations' strongest Bragg peak is over half a perfect crystal's. Glassy ones have 0.15 to 0.4 of it, and some lie between.", "The hybrid's gaps of these glasses can miss those of real films by about 2 eV either way. Silica's is 9.9 eV against a measured 8.9 (Afanas'ev and Stesmans, 2000)."], "quench_ps": 14.1, "partly_crystallised": false, "density_g_cm3": 6.119, "optical_permittivity_zz": 3.487, "gap_ev": {"r2scan": 4.4, "hse06": 5.398, "dielectric_dependent_pbe0": 6.481, "dielectric_dependent_pbe0_with_vibrations": 6.328}, "cations": {"Hf": {"anions_around": 6.105, "median_bond_angstrom": 2.09}, "Mg": {"anions_around": 4.929, "median_bond_angstrom": 2.046}}, "largest_force_left_ev_angstrom": 0.015, "structure_from_learned_potential": {"lattice_angstrom": [[11.175, 0.0, 0.0], [0.0, 11.175, 0.0], [0.0, 0.0, 11.175]], "sites_fractional": [["Mg", 0.9588, 0.6227, 0.3652], ["Hf", 0.9784, 0.2379, 0.8174], ["Mg", 0.6929, 0.2882, 0.0689], ["O", 0.983, 0.7269, 0.0812], ["O", 0.7564, 0.6887, 0.1516], ["O", 0.1787, 0.2777, 0.4478], ["Mg", 0.7864, 0.4213, 0.3092], ["Mg", 0.6183, 0.5867, 0.1852], ["O", 0.0985, 0.746, 0.4105], ["Hf", 0.8753, 0.5851, 0.0596], ["O", 0.8777, 0.9823, 0.4652], ["O", 0.3044, 0.5901, 0.2324], ["Mg", 0.1294, 0.1741, 0.5829], ["Mg", 0.7281, 0.5036, 0.8046], ["Mg", 0.7031, 0.258, 0.8229], ["O", 0.9383, 0.9006, 0.8127], ["O", 0.2494, 0.9176, 0.885], ["O", 0.4334, 0.7405, 0.6591], ["O", 0.2583, 0.5995, 0.7286], ["O", 0.5921, 0.9835, 0.7696], ["O", 0.0014, 0.9473, 0.0454], ["O", 0.2073, 0.8385, 0.6547], ["Mg", 0.6454, 0.0261, 0.1007], ["O", 0.4942, 0.2907, 0.0923], ["O", 0.8155, 0.6241, 0.8999], ["O", 0.7024, 0.931, 0.2511], ["O", 0.3658, 0.3676, 0.3391], ["O", 0.9122, 0.0314, 0.2386], ["Mg", 0.2501, 0.7174, 0.3331], ["Hf", 0.4238, 0.5459, 0.6564], ["O", 0.4796, 0.9336, 0.5399], ["O", 0.2943, 0.8218, 0.1268], ["O", 0.5649, 0.2171, 0.7245], ["Mg", 0.2358, 0.2565, 0.2815], ["Hf", 0.7713, 0.0752, 0.3444], ["O", 0.5331, 0.6941, 0.3043], ["O", 0.3368, 0.8587, 0.3872], ["Mg", 0.0107, 0.3172, 0.388], ["Mg", 0.7972, 0.8637, 0.5628], ["Mg", 0.2942, 0.959, 0.5402], ["Hf", 0.3402, 0.6455, 0.0738], ["Hf", 0.1291, 0.6799, 0.585], ["Mg", 0.3562, 0.257, 0.487], ["O", 0.7817, 0.5872, 0.386], ["O", 0.5158, 0.5693, 0.4987], ["O", 0.1368, 0.9907, 0.2645], ["O", 0.5035, 0.5691, 0.0573], ["Hf", 0.5386, 0.0878, 0.5979], ["O", 0.7431, 0.8246, 0.7312], ["O", 0.3672, 0.143, 0.2459], ["Mg", 0.229, 0.0909, 0.8735], ["Hf", 0.7681, 0.9809, 0.8396], ["O", 0.9789, 0.218, 0.9941], ["O", 0.5155, 0.1967, 0.4466], ["O", 0.2934, 0.4817, 0.9913], ["Hf", 0.1494, 0.5183, 0.8817], ["Hf", 0.6959, 0.5722, 0.5427], ["O", 0.0733, 0.2504, 0.2255], ["Hf", 0.4718, 0.4175, 0.9666], ["Mg", 0.3094, 0.9672, 0.2471], ["O", 0.9016, 0.7958, 0.3098], ["Hf", 0.3016, 0.7684, 0.7947], ["O", 0.705, 0.0958, 0.5276], ["O", 0.665, 0.7682, 0.4974], ["O", 0.0273, 0.4898, 0.0085], ["O", 0.2078, 0.6899, 0.9425], ["O", 0.118, 0.0081, 0.5213], ["Mg", 0.525, 0.1046, 0.8792], ["O", 0.2145, 0.1004, 0.0496], ["Mg", 0.5745, 0.7776, 0.7639], ["O", 0.0445, 0.6211, 0.76], ["Mg", 0.7161, 0.7561, 0.3223], ["Hf", 0.8672, 0.8623, 0.139], ["O", 0.5987, 0.4307, 0.2773], ["Mg", 0.2241, 0.4514, 0.4797], ["Mg", 0.9688, 0.4592, 0.6631], ["O", 0.4332, 0.4347, 0.7978], ["O", 0.6007, 0.5896, 0.715], ["Mg", 0.3867, 0.8984, 0.9982], ["O", 0.0635, 0.5226, 0.5243], ["Hf", 0.4789, 0.765, 0.4702], ["Hf", 0.0568, 0.0962, 0.1261], ["O", 0.9686, 0.7902, 0.6031], ["Hf", 0.0261, 0.9185, 0.3867], ["O", 0.3464, 0.3914, 0.594], ["Hf", 0.8967, 0.7271, 0.7683], ["O", 0.8308, 0.1336, 0.7487], ["O", 0.978, 0.2767, 0.588], ["O", 0.8386, 0.3582, 0.7626], ["O", 0.8323, 0.5867, 0.6607], ["Mg", 0.4435, 0.5272, 0.3387], ["O", 0.6467, 0.3921, 0.923], ["O", 0.0907, 0.3767, 0.7858], ["Mg", 0.0583, 0.9449, 0.6849], ["O", 0.9695, 0.4633, 0.2873], ["O", 0.6901, 0.1401, 0.9519], ["O", 0.4469, 0.7649, 0.9025], ["O", 0.6672, 0.1737, 0.2169], ["Mg", 0.9852, 0.3652, 0.1287], ["O", 0.3442, 0.1301, 0.6129], ["O", 0.7523, 0.9141, 0.0045], ["Hf", 0.8033, 0.2459, 0.577], ["O", 0.7173, 0.3944, 0.5457], ["O", 0.807, 0.4187, 0.1214], ["Hf", 0.5137, 0.2666, 0.2806], ["O", 0.8391, 0.2489, 0.3909], ["O", 0.0992, 0.1164, 0.755], ["O", 0.2908, 0.6245, 0.4887], ["Mg", 0.392, 0.278, 0.73], ["O", 0.4848, 0.0255, 0.0366], ["Mg", 0.1274, 0.8302, 0.0194], ["Mg", 0.3766, 0.1602, 0.0656], ["O", 0.3717, 0.1979, 0.8857]]}, "structure_after_r2scan": {"lattice_angstrom": [[11.351, -0.051, 0.152], [-0.051, 11.016, 0.284], [0.152, 0.284, 11.139]], "sites_fractional": [["Mg", 0.9635, 0.6211, 0.3627], ["Hf", 0.9769, 0.2394, 0.8227], ["Mg", 0.6977, 0.2856, 0.0606], ["O", 0.9851, 0.7258, 0.0881], ["O", 0.7617, 0.6847, 0.1562], ["O", 0.1791, 0.2862, 0.4465], ["Mg", 0.7865, 0.425, 0.2978], ["Mg", 0.6118, 0.6005, 0.1771], ["O", 0.1071, 0.7365, 0.4053], ["Hf", 0.8805, 0.586, 0.0586], ["O", 0.8722, 0.9843, 0.4574], ["O", 0.3059, 0.585, 0.2365], ["Mg", 0.1255, 0.1816, 0.5856], ["Mg", 0.7393, 0.5106, 0.8113], ["Mg", 0.7, 0.2658, 0.8097], ["O", 0.9353, 0.9026, 0.8085], ["O", 0.2433, 0.9153, 0.8812], ["O", 0.4381, 0.7369, 0.6636], ["O", 0.2603, 0.5983, 0.7291], ["O", 0.5891, 0.975, 0.7749], ["O", 0.0091, 0.9496, 0.044], ["O", 0.217, 0.8394, 0.6505], ["Mg", 0.6423, 0.0172, 0.1008], ["O", 0.4905, 0.2898, 0.0891], ["O", 0.8237, 0.6343, 0.8987], ["O", 0.7031, 0.9254, 0.2546], ["O", 0.3711, 0.3719, 0.3394], ["O", 0.8948, 0.05, 0.2102], ["Mg", 0.2556, 0.7294, 0.3146], ["Hf", 0.4255, 0.5431, 0.658], ["O", 0.4808, 0.9334, 0.5367], ["O", 0.2791, 0.8127, 0.1315], ["O", 0.557, 0.2119, 0.7273], ["Mg", 0.2387, 0.271, 0.2806], ["Hf", 0.7696, 0.0749, 0.33], ["O", 0.5322, 0.697, 0.3039], ["O", 0.3378, 0.8678, 0.3817], ["Mg", 0.0125, 0.3224, 0.3854], ["Mg", 0.7452, 0.9006, 0.5578], ["Mg", 0.2943, 0.9657, 0.5323], ["Hf", 0.3331, 0.6378, 0.0704], ["Hf", 0.1402, 0.6781, 0.5846], ["Mg", 0.3569, 0.2608, 0.4873], ["O", 0.7854, 0.5785, 0.3935], ["O", 0.5223, 0.5587, 0.5019], ["O", 0.1196, 0.9835, 0.2787], ["O", 0.4994, 0.5732, 0.0554], ["Hf", 0.5299, 0.0887, 0.6004], ["O", 0.7441, 0.8284, 0.7247], ["O", 0.3614, 0.1496, 0.2516], ["Mg", 0.2199, 0.0887, 0.8838], ["Hf", 0.7658, 0.9792, 0.8378], ["O", 0.9944, 0.218, 0.9978], ["O", 0.518, 0.2026, 0.4483], ["O", 0.2929, 0.4753, 0.9929], ["Hf", 0.1522, 0.513, 0.8776], ["Hf", 0.696, 0.567, 0.5496], ["O", 0.0808, 0.2518, 0.2253], ["Hf", 0.4764, 0.4232, 0.966], ["Mg", 0.2915, 0.9779, 0.2406], ["O", 0.9042, 0.7977, 0.3145], ["Hf", 0.3027, 0.7685, 0.7945], ["O", 0.6972, 0.0802, 0.5282], ["O", 0.6592, 0.7629, 0.4978], ["O", 0.0289, 0.4921, 0.0052], ["O", 0.2029, 0.6851, 0.9405], ["O", 0.1179, 0.0161, 0.5265], ["Mg", 0.5245, 0.1007, 0.8816], ["O", 0.225, 0.0725, 0.0672], ["Mg", 0.5747, 0.7737, 0.7673], ["O", 0.0457, 0.6212, 0.756], ["Mg", 0.7211, 0.7494, 0.3275], ["Hf", 0.8727, 0.8642, 0.1396], ["O", 0.6009, 0.4344, 0.2694], ["Mg", 0.2304, 0.4571, 0.4759], ["Mg", 0.9691, 0.4602, 0.6645], ["O", 0.4283, 0.4272, 0.8001], ["O", 0.6034, 0.5867, 0.7215], ["Mg", 0.3729, 0.9016, 0.0016], ["O", 0.0728, 0.5223, 0.5256], ["Hf", 0.4727, 0.7658, 0.4675], ["Hf", 0.0601, 0.0931, 0.1344], ["O", 0.9932, 0.7992, 0.5948], ["Hf", 0.024, 0.9038, 0.4158], ["O", 0.3434, 0.3911, 0.5959], ["Hf", 0.9002, 0.7329, 0.7518], ["O", 0.8269, 0.1377, 0.7416], ["O", 0.9728, 0.2802, 0.582], ["O", 0.8526, 0.3679, 0.7922], ["O", 0.8355, 0.5897, 0.6572], ["Mg", 0.4494, 0.5305, 0.3422], ["O", 0.6456, 0.3945, 0.9193], ["O", 0.0961, 0.3727, 0.7828], ["Mg", 0.072, 0.9482, 0.6947], ["O", 0.9672, 0.4667, 0.2789], ["O", 0.6893, 0.1389, 0.9459], ["O", 0.4369, 0.7644, 0.9105], ["O", 0.6598, 0.1723, 0.2122], ["Mg", 0.9865, 0.3612, 0.1253], ["O", 0.3445, 0.1275, 0.6128], ["O", 0.7558, 0.9118, 0.0065], ["Hf", 0.8056, 0.2315, 0.5648], ["O", 0.7209, 0.3814, 0.5791], ["O", 0.8121, 0.4117, 0.1147], ["Hf", 0.5127, 0.2694, 0.2774], ["O", 0.8342, 0.2518, 0.3823], ["O", 0.0986, 0.1181, 0.7593], ["O", 0.3073, 0.6323, 0.4885], ["Mg", 0.3868, 0.2726, 0.7338], ["O", 0.4829, 0.0181, 0.0444], ["Mg", 0.1259, 0.8251, 0.0203], ["Mg", 0.3776, 0.1566, 0.0684], ["O", 0.3656, 0.184, 0.8888]]}, "run_times": ["r²SCAN and HSE06 on the channel in our DFT code, 2 runs (3 to 12 atoms): 8 to 30 s each on 16 vCPUs (AMD EPYC, Intel Xeon).", "melt, quench and vibrations of the glass with PET-MAD, 6 runs (113 atoms): 3,678 to 3,972 s each on 4 vCPUs (AMD EPYC).", "r²SCAN relaxation of the glass in our DFT code, 6 runs (113 atoms): 161 to 482 s each on 16 vCPUs (AMD EPYC, Intel Xeon).", "levels of the glass in our DFT code, once with HSE06 and twice with dielectric-dependent PBE0, 6 runs (113 atoms): 420 to 601 s each on 16 vCPUs (AMD EPYC).", "melt and quench of the film with PET-MAD, 16 runs (137 atoms): 1,039 to 3,076 s each on 4 vCPUs (AMD EPYC, Intel Xeon).", "relaxation of the sheet on the film with PET-MAD and D3, 16 runs (173 atoms): 224 to 671 s each on 4 vCPUs (AMD EPYC, Intel Xeon).", "r²SCAN+rVV10 relaxation of the stack in our DFT code, 16 runs (173 atoms): 75 to 170 s each on 16 vCPUs (AMD EPYC, Intel Xeon)."]}